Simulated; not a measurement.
{"formula": "Mg2AgAu9", "space_group": "P4/mmm", "property": "electric field gradients and quadrupole couplings", "method": {"name": "r²SCAN", "program": "dft", "known_error": "These runs use's own PAW data, which differ from the ground state's."}, "notes": ["The gradients are for atoms at rest. Vzz is the tensor's principal value of largest size. A coupling is the size of eQVzz/h, for the isotope's tabulated quadrupole moment Q (Stone, IAEA, INDC(NDS)-0833, 2021). A site's number counts its element's sites in the structure's order.", "Spin–orbit coupling is left out, which can move the gradients at and beside Au. In our tests it moved some heavy elements' by next to nothing, and Bi's in Bi₂Se₃ by over half."], "caution": "Some of these results are doubtful; see the notes after them.", "structure": {"cell": {"a": 4.096, "c": 12.391}, "sites": [["Mg", "2g", 0, 0, 0.332], ["Ag", "1a", 0, 0, 0], ["Au", "1c", 0.5, 0.5, 0], ["Au", "2e", 0, 0.5, 0.5], ["Au", "2h", 0.5, 0.5, 0.3344], ["Au", "4i", 0, 0.5, 0.1694]], "relaxed_in": "r²SCAN", "starting_structure": "a calculated one from the Alexandria database"}, "values": {"sites": {"Mg": {"Vzz_1e21_V_per_m2": -0.03}, "Ag": {"Vzz_1e21_V_per_m2": 0.46, "asymmetry": 0.0}, "Au1": {"Vzz_1e21_V_per_m2": -2.97, "asymmetry": 0.0, "Vzz_axis": "along c", "isotope": "197Au", "quadrupole_coupling_size_MHz": 39.3, "highest_NQR_line_MHz": 19.7}, "Au2": {"Vzz_1e21_V_per_m2": -8.52, "asymmetry": 0.06, "Vzz_axis": "at right angles to c", "isotope": "197Au", "quadrupole_coupling_size_MHz": 113, "highest_NQR_line_MHz": 56.4}, "Au3": {"Vzz_1e21_V_per_m2": -9.55, "asymmetry": 0.0, "Vzz_axis": "along c", "isotope": "197Au", "quadrupole_coupling_size_MHz": 126, "highest_NQR_line_MHz": 63.2}, "Au4": {"Vzz_1e21_V_per_m2": -6.79, "asymmetry": 0.05, "Vzz_axis": "at right angles to c", "isotope": "197Au", "quadrupole_coupling_size_MHz": 89.8, "highest_NQR_line_MHz": 44.9}}}, "ground_state": {"method": "r²SCAN", "program": "dft", "energy_above_hull_meV_per_atom": 8, "magnetic_order": "none"}, "notes_on_the_results": {"notes": ["At Au2, a coarser mesh of k-points changes the gradient by 15%.", "At Au3, a coarser mesh of k-points changes the gradient by 7%.", "At Au4, a coarser mesh of k-points changes the gradient by 12%.", "By Löwdin's projections in the DFT code, Au2's d orbitals hold 9.79 electrons, and dxy + dx²−y² − (dxz + dyz)/2 − dz² is +0.02, with z along the axis of Vzz; Au3's d orbitals hold 9.79 electrons, and dxy + dx²−y² − (dxz + dyz)/2 − dz² is +0.02, with z along the axis of Vzz; Au4's d orbitals hold 9.79 electrons, and dxy + dx²−y² − (dxz + dyz)/2 − dz² is +0.01, with z along the axis of Vzz. These counts move charge from anions to cations, so they compare only between sites with like neighbours, and to about 0.03 electron. A positive imbalance makes Vzz more positive, but uneven p orbitals, which aren't counted, often outweigh it.", "The gradient at Au1, Au2, Au3 and Au4 is less sure than the known error says. Those of linear gold(I) were 11 to 38% too small, and those of square-planar gold(III) up to 1.9 mm/s off, most of all where the measured one is near zero.", "At Mg and Ag, a coarser mesh of k-points may change the gradient by up to a quarter, or by 0.04 × 10²¹ V/m² where it is small.", "At Mg the asymmetry comes out as 0.00, and 25Mg's coupling and highest NQR line as 0.151 and 0.045 MHz. Only Vzz is given as a value, and it shows only that the gradient is near zero, since in a metal so small a one may be mostly the k-mesh's noise."]}, "run_times": {"this_property": ["r²SCAN single point with electric field gradients (12 atoms, 968 k-points): 42 s on 4 vCPUs (Intel Xeon).", "r²SCAN single point with electric field gradients on a coarser k-mesh as a check (12 atoms, 432 k-points): 25 s on 4 vCPUs (Intel Xeon).", "r²SCAN single point (12 atoms, 432 k-points): 32 s on 4 vCPUs (AMD EPYC).", "Together these used 6.6 vCPU-minutes."]}}